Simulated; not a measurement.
{"formula": "BaTb2NiO5", "space_group": "Immm", "property": "refractive index and optical absorption", "method": {"name": "r²SCAN+U by independent particles, moved to HSE06's gap, without excitons, local fields, phonons or spin–orbit coupling", "program": "our DFT code", "known_error": "We have no test on magnets or with 4f electrons held in the core, and in our tests on 54 other crystals with direct gaps over 1.2 eV, it missed the refractive index measured below the gap by 3% on average."}, "notes": ["In a magnet one shift for all transitions is crude, and those within an ion's own shell, which colour many such crystals, are missing. The 4f electrons of Tb are held in the core, so every transition from or to them is missing, and the real crystal can absorb light below these onsets.", "The onsets share the error of HSE06's gap. In our tests on 44 magnetic insulators of 3d metals, HSE06 missed the measured gap, mostly an edge of absorption, by 0.7 eV on average, and was usually too wide.", "The remaining notes are on the crystal's structure and ground state.", "Tb is calculated as trivalent, with its 4f electrons held in the core, so their moment and levels are left out. Its PAW file is pslibrary's, regenerated with an added f projector that was set by agreement with VASP.", "Tb's filled 4f level can really lie above the anions' bands, and narrow the gap greatly.", "In our tests on oxides of divalent Mn or Ni, the gap in r²SCAN with a U was mostly too narrow, by up to 1.8 eV.", "r²SCAN+U can choose the wrong magnetic order, or give one to a crystal that really has none."], "caution": "Some of these results are doubtful; see the notes after them.", "values": {"refractive_index_at_long_wavelengths": 2.03, "electronic_permittivity": 4.11, "refractive_index_at_589_nm": 2.07, "refractive_index_at_589_nm_by_polarisation": {"along a": 2.06, "along b": 2.05, "along c": 2.09}, "birefringence_at_long_wavelengths": 0.035, "birefringence_at_589_nm": 0.038, "abbe_number": 35, "onset_of_direct_absorption_at_1_per_μm_eV": 4.55, "onset_above_band_gap_eV": 0.94, "onset_of_direct_absorption_at_10_per_μm_eV": 5.05, "direct_absorption_at_589_nm_per_μm": 0, "efficiency_of_an_ideal_solar_cell_0.5_μm_thick_by_direct_absorption_percent": 0.0}, "structure": {"cell": {"a": 3.775, "b": 5.781, "c": 11.396}, "sites": [["Ba", "2a", 0, 0, 0], ["Tb", "4j", 0.5, 0, 0.2971], ["Ni", "2c", 0.5, 0.5, 0], ["O", "2d", 0.5, 0, 0.5], ["O", "8l", 0, 0.2401, 0.3512]], "relaxed_in": "r²SCAN+U (U = 2.4 eV on Ni)", "starting_structure": "a calculated one from the Materials Project"}, "ground_state": {"method": "r²SCAN+U", "program": "our DFT code", "energy_above_hull_meV_per_atom": 3, "magnetic_order_without_4f_moments": "antiferromagnetic"}, "notes_on_the_results": {"notes": ["Every transition is moved up by 0.91 eV, which makes the least direct gap 3.82 eV, as in HSE06. The band gap in HSE06 is 3.61 eV, and without phonons nothing is absorbed between the two.", "The transition across r²SCAN+U's least direct gap is forbidden or nearly so: its Kane energy 2|p|²/m is under 0.01 eV. No transition at that point up to 3.0 eV higher has a mean Kane energy of 1 eV.", "Direct absorption that is under 1 per μm, but can still matter in a thick piece, begins at the least direct gap of 3.82 eV.", "Some polarisation reaches 1 per μm at 4.34 eV, and at 4.61 eV all of them do, a spread of 0.26 eV. By axis, it is first reached at 4.34 eV along a, 4.56 eV along b and 4.59 eV along c.", "Up to 11 eV, the mean ε₂, smoothed, has peaks of 5.1 at 8.2 eV and 5.9 at 9.4 eV.", "The order of its spins splits polarisations that the given structure makes alike, so the spread of the onsets is unsure, and the birefringence may owe something to that order."]}, "run_times": {"this_property": ["Our DFT code, HSE06 single point with band energies (18 atoms, 30 k-points, bands at 5 k-points, spin-polarised): 4.5 min on 16 vCPUs (AMD EPYC).", "Our DFT code, r²SCAN+U single point with independent-particle optics, 2 runs (18 atoms, 180 k-points, spin-polarised): 37 s (1 k-point for the optics, 69 empty bands) and 19 min (94 empty bands) on 16 vCPUs (AMD EPYC).", "Together these used 6.6 vCPU-hours."]}}